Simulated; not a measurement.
{"formula": "Cs2Mn(SO4)2·6H2O", "space_group": "P2_1/c", "property": "surface energy and band edges", "of": {"face": "(0 0 1)", "termination": "half a plane of H, with H at 0.35 Å, O at 0.46 Å, half a plane of H at 0.56 Å and 2 O at 0.98 Å beneath it as cut"}, "method": {"name": "r²SCAN+U (U = 1.7 eV on Mn) on a slab", "program": "dft"}, "notes": ["The cut isn't flat, but goes round some atoms.", "With a U, the d or f electrons at a face may have several states, and no other was sought.", "The slab is bare and stoichiometric. A learned potential (PET-OMat) chose its cut and starting positions, from which r²SCAN+U relaxed it.", "The remaining notes are on the crystal's structure and ground state.", "In our tests on oxides of divalent Mn or Ni, the gap in r²SCAN with a U was mostly too narrow, by up to 1.8 eV.", "r²SCAN+U can choose the wrong magnetic order, or give one to a crystal that really has none."], "caution": "Some of these results are doubtful; see the notes after them.", "values": {"surface_energy_J_per_m2": null, "ionisation_energy_eV": null, "electron_affinity_eV": null}, "structure": {"cell": {"a": 6.389, "b": 12.954, "c": 9.385, "beta": 107.09}, "sites": [["Cs", "4e", 0.3546, 0.1439, 0.6327], ["Mn", "2a", 0, 0, 0], ["H", "4e", 0.025, 0.6869, 0.6576], ["H", "4e", 0.0796, 0.6012, 0.7814], ["H", "4e", 0.0897, 0.1314, 0.2425], ["H", "4e", 0.3209, 0.1026, 0.2188], ["H", "4e", 0.3182, 0.6439, 0.5206], ["H", "4e", 0.3444, 0.5659, 0.4015], ["S", "4e", 0.2615, 0.6442, 0.1023], ["O", "4e", 0.0008, 0.1139, 0.8237], ["O", "4e", 0.0614, 0.681, 0.1374], ["O", "4e", 0.1647, 0.1148, 0.1682], ["O", "4e", 0.2012, 0.5783, 0.968], ["O", "4e", 0.3041, 0.5702, 0.4944], ["O", "4e", 0.3983, 0.5825, 0.2299], ["O", "4e", 0.3917, 0.7339, 0.0797]], "relaxed_in": "r²SCAN+U (U = 1.7 eV on Mn)", "starting_structure": "a measured one from the Crystallography Open Database", "slab": {"atoms": 124, "thickness_A": 17.9, "surface_cell": {"a": 6.39, "b": 12.95, "gamma": 90.0}}}, "ground_state": {"method": "r²SCAN+U", "program": "dft", "energy_above_hull_meV_per_atom": 0, "magnetic_order": "ferromagnetic", "kind_of_order_is_decided_in_this_method": false}, "notes_on_the_results": {"notes": ["More than 3.5 Å below the face, neighbouring atoms move 0.8 Å against each other as the slab relaxes, so it may no longer be a piece of this crystal. So its figures are unreliable, and none is given as a value.", "The cut breaks 4.8 Cs–O (3.14 to 3.29 Å) bonds per nm², besides 2.4 Cs–O (3.66 Å) contacts and 9.7 H···O (1.72 to 1.80 Å) hydrogen bonds, for the two new faces together.", "The remaining notes are on the crystal's structure and ground state.", "The magnetic order is undecided, since the lowest states are too close to rank with confidence.", "The gap depends on the order: in r²SCAN+U and on the same k-points, another state, with opposed spins and no net moment, has a gap that is 0.07 eV wider."], "on_the_method": {"known_error": "None applies, since it gives no value."}}, "run_times": {"this_property": ["The learned potential PET-OMat, first guess at the structure, which DFT may not use (62 atoms): 19 s on 4 vCPUs (Intel Xeon).", "The learned potential PET-OMat, screening and relaxations of candidate slabs, 5 runs: from 8 s (at most 96 atoms) to 21 min (at most 200 atoms, 13 faces) on 16 vCPUs (Intel Xeon), summing to 30 min.", "r²SCAN+U relaxation in a fixed cell, 5 runs (spin-polarised, cell with vacuum): from 1.8 min (62 atoms, 6 k-points, 9 steps) to 12 min (310 atoms, 4 k-points, 6 steps) on 16 vCPUs (Intel Xeon), summing to 34 min.", "r²SCAN+U single point, 10 runs (spin-polarised): from 19 s (62 atoms, 24 k-points) to 7.8 min (310 atoms, 4 k-points, cell with vacuum) on 16 vCPUs, summing to 21 min.", "r²SCAN+U single point with band energies, 4 runs (spin-polarised): from 24 s (62 atoms, 8 k-points, bands at 1 k-point) to 19 min (310 atoms, 4 k-points, bands at 12 k-points, cell with vacuum) on 16 vCPUs (Intel Xeon), summing to 26 min.", "HSE06 single point (62 atoms, 8 k-points, spin-polarised): 37 s on 32 vCPUs (Intel Xeon).", "HSE06 single point, 2 runs (spin-polarised, cell with vacuum): 2.5 min (62 atoms, 4 k-points) and 7.0 min (186 atoms, 1 k-point) on 16 vCPUs (Intel Xeon).", "Together these used 32 vCPU-hours.", "These runs were for 3 cuts of its faces together."]}}